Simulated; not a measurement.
{"molecule": "Rh(NMe2)", "what": "The cross section and rate for the ionisation of (dimethylamido)rhodium by electrons, with its polarisability, in the gas", "formula": "C2H6NRh", "ligands": {"NMe2": "dimethylamido"}, "about": "Each species is calculated as one molecule in vacuum, in its lowest form found. Molecules are chosen to fill series, and some have never been made.", "series": ["The ions of M(NMe2), in the gas", "The ions of RhX, in the gas", "The ions of Rh(NMe2)ₙ, in the gas"], "method": {"structure": "The lowest form found of the neutral, a triplet, from starts that the learned potential OrbMol-v2 proposed. It was relaxed in ωB97X-D3(BJ), in PySCF.", "cross_section": "The binary-encounter-Bethe (BEB) model of Kim and Rudd (Phys. Rev. A 50, 3954), a formula with no fitted constant, on the binding and kinetic energies of Hartree–Fock orbitals from PySCF 2.15.1. Those are in def2-TZVP. The level with the largest share (81%) of the orbital that ωB97X-D3(BJ)'s ion lacks is moved to ωB97M-V's vertical ionisation energy, as is any that lies above that, and the others keep Hartree–Fock's energies, which are often too deep. The rates depend strongly on those levels, so they're rougher than the peak. It's the total over all the ions that a collision gives, but leaves out excitation followed by autoionisation. Orbitals of like energies are listed together. Atoms beyond Ne have that basis uncontracted, and SBKJC core potentials, after Huo and Kim (Chem. Phys. Lett. 319, 576). Ionisation from those cores is left out.", "on_G₀W₀'s_levels": "The same sum, on ωB97X-D3(BJ)'s orbitals in that basis, with their binding energies from PySCF's G₀W₀ (density-fitted, by analytic continuation), and with no level moved. Each estimates a band of the photoelectron spectrum, without spin–orbit coupling, though beyond about 20 eV a real band often breaks up into satellites. Levels that DFT puts deeper than 40 eV only keep DFT's energies, and are marked so. A level's make-up is Löwdin's, in the free atoms' orbitals. Each spin has levels of its own, which only roughly stand for the ion's multiplets.", "dipole_and_polarisability": "ωB97M-V without its VV10 term, in PySCF, with all electrons in x2c-TZVPPall and diffuse functions. The polarisability is the electronic part alone, from the dipole in small static fields."}, "checks_against_measurements": ["On 1 measured peak cross section of a transition metal's compound, BEB on Hartree–Fock's levels is off by 0.30 Å² (2.0%), but that is too few to judge. BEB on G₀W₀'s levels is off by 9.7%.", "The rates, and the cross sections away from the peak, aren't checked.", "On 23 measured first photoelectron bands of transition metals' compounds (mostly closed shells), G₀W₀ is off by a mean of 0.25 eV (2.6%) and at most 0.7 eV, which passes the limit of 5% that was set beforehand. Their deeper levels aren't checked.", "On 16 measured polarisabilities (of hydrides, halides, three metallocenes and OsO4), ωB97M-V is off by a mean of 0.31 Å³ (3.6%), which passes the limit of 6% that was set beforehand, as do its trends. It had no case like this one, so this counts as unchecked."], "vertical_ionisation_energy_eV": {"ωB97M-V": 6.82, "PBE0-D3(BJ)": 6.71, "r²SCAN-D4": 6.73, "B2GP-PLYP-D3(BJ)": 6.82, "CCSD(T)": 6.87}, "Hartree–Fock_orbitals_[binding_eV,kinetic_eV,electrons]": [[7.9, 49.3, 1], [8.0, 39.6, 1], [8.4, 50.1, 1], [8.7, 61.7, 1, "moved to the ionisation energy"], [9.9, 73.6, 1], [10.4, 74.1, 1], [11.4, 74.2, 2], [11.6, 72.3, 1], [12.3, 48.4, 1], [12.9, 68.8, 1], [13.2, 34.0, 2], [13.4, 54.4, 1], [13.8, 27.3, 2], [15.5, 35.5, 2], [15.7, 25.5, 1], [16.2, 29.2, 2], [16.4, 31.9, 1], [21.6, 40.3, 2], [25.0, 36.8, 2], [31.0, 47.0, 2], [61.2, 65.0, 3], [65.2, 64.7, 3], [98.9, 43.2, 1], [102.1, 43.0, 1], [305.1, 436.0, 4], [421.5, 601.9, 2]], "BEB_cross_section_Å²": {"8 eV": 0.132, "10 eV": 0.841, "12 eV": 1.7, "15 eV": 3.36, "20 eV": 6.47, "30 eV": 10.7, "50 eV": 14.1, "70 eV": 14.8, "100 eV": 14.4, "200 eV": 11.6, "500 eV": 6.91, "1000 eV": 4.22}, "its_peak": {"eV": 74, "Å²": 14.8}, "BEB_rate_coefficient_for_Maxwellian_electrons_m³_per_s": {"kT = 2 eV": {"value": 9.8e-16, "with_the_methods'_highest_and_lowest_ionisation_energies": [9.7e-16, 1e-15]}, "kT = 3 eV": {"value": 5.4e-15, "with_the_methods'_highest_and_lowest_ionisation_energies": [5.4e-15, 5.5e-15]}, "kT = 5 eV": {"value": 2.7e-14, "with_the_methods'_highest_and_lowest_ionisation_energies": [2.7e-14, 2.7e-14]}, "kT = 10 eV": {"value": 1.2e-13, "with_the_methods'_highest_and_lowest_ionisation_energies": [1.2e-13, 1.2e-13]}}, "on_G₀W₀'s_levels": {"G₀W₀_levels_[binding_eV,kinetic_eV,electrons,make-up]": [[7.0, 59.7, 1, "52% N 2p, 33% Rh 4d"], [7.0, 70.0, 2, "97% Rh 4d"], [7.2, 51.1, 1, "49% Rh 4d, 28% Rh 5s"], [7.7, 72.6, 1, "96% Rh 4d"], [8.0, 46.1, 1, "51% N 2p, 31% Rh 4d"], [8.1, 71.7, 2, "98% Rh 4d"], [8.5, 73.4, 1, "96% Rh 4d"], [9.9, 59.0, 1, "65% Rh 4d, 21% N 2p"], [11.4, 46.4, 1, "37% N 2p, 21% C 2p"], [12.0, 49.2, 1, "30% Rh 4d, 27% N 2p"], [12.9, 33.9, 2, "53% C 2p, 34% H 1s"], [13.6, 28.1, 2, "59% C 2p, 38% H 1s"], [14.8, 36.3, 2, "46% C 2p, 29% N 2p"], [15.1, 26.9, 2, "52% C 2p, 26% H 1s"], [15.5, 30.8, 2, "46% C 2p, 22% H 1s"], [19.7, 41.5, 2, "31% H 1s, 22% C 2p"], [22.6, 38.3, 2, "48% C 2s, 32% H 1s"], [27.0, 48.3, 2, "43% N 2s, 27% C 2s"], [54.0, 65.1, 3, "100% Rh 4p", "DFT's"], [54.9, 65.1, 2, "100% Rh 4p", "DFT's"], [56.3, 65.1, 1, "99% Rh 4p", "DFT's"], [88.0, 43.7, 2, "99% Rh 4s", "DFT's"], [279.6, 435.5, 4, "99% C 1s", "DFT's"], [391.6, 601.5, 2, "100% N 1s", "DFT's"]], "BEB_cross_section_Å²": {"8 eV": 0.37, "10 eV": 1.77, "12 eV": 3.21, "15 eV": 5.41, "20 eV": 9.1, "30 eV": 13.8, "50 eV": 17.4, "70 eV": 18.0, "100 eV": 17.4, "200 eV": 13.8, "500 eV": 8.13, "1000 eV": 4.94}, "its_peak": {"eV": 70, "Å²": 18.0}, "BEB_rate_coefficient_for_Maxwellian_electrons_m³_per_s": {"kT = 2 eV": 1.9e-15, "kT = 3 eV": 9.2e-15, "kT = 5 eV": 4e-14, "kT = 10 eV": 1.6e-13}, "agreement": "Its first level, at 6.92 eV, is 1% above ωB97M-V's vertical ionisation energy without its spin–orbit shift. Its peak is 22% above that on Hartree–Fock's levels, and its rate at kT = 3 eV is 71% above theirs."}, "in_ωB97M-V": {"dipole_moment_D": 1.2, "mean_polarisability_Å³": 11.7}, "atoms_in_ωB97X-D3(BJ)_Å": "Rh 0.000 0.000 0.000; C 0.928 -0.120 -2.780; N 0.341 0.670 -1.725; C 0.043 2.025 -2.122; H 1.877 0.317 -3.129; H 0.257 -0.191 -3.650; H 1.133 -1.133 -2.428; H 0.952 2.559 -2.440; H -0.399 2.576 -1.289; H -0.667 2.050 -2.963", "run_times": ["ωB97X-D3(BJ) relaxations of a neutral species, with its vibrations, and its single points in four functionals and with spin–orbit coupling, and its ions at that structure, its Hartree–Fock orbitals and its dipole in small fields, in PySCF (10 atoms): 1,710 s on 4 vCPUs (AMD EPYC).", "ωB97X-D3(BJ) single points of a neutral and its cation, with the neutral's Hartree–Fock orbitals and G0W0 levels, in PySCF (10 atoms): 36 s on 4 vCPUs (AMD EPYC)."]}